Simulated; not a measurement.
{"formula": "Ba4In2Am2O11", "space_group": "Amm2", "property": "orbital make-up of the electronic states", "method": {"name": "r²SCAN, with Löwdin's projections of the states", "program": "our DFT code", "known_error": "In our tests on 61 crystals, our DFT code and VASP agreed within 0.05 eV on a centre and 1 point on a share nine times in ten, but another choice of orbitals often changes a share by 10 to 60% of itself, and typically moves a centre by 0.1 eV, or by 0.3 for an early metal's d and 0.7 for a metal's p."}, "notes": ["Our DFT code projects the states on free atoms' orbitals, made orthogonal by Löwdin's method, and our own script averages over energy, so counts and shares are approximate.", "A shell's centre is the mean energy of the middle 80% of its filled states, over all its element's atoms, and its marks are the means around their 10% and 90% points. Its count includes its share of the bonds, so a formally empty shell has one too.", "What a shell has below the lowest energy that is counted, as in the 2s bands of N, O and F, is left out, so its count can be short.", "Energies are from the valence-band top, and states are counted down to −12 eV, or −17 for Ba 5p and In 5s. A shell may have gaps between its marks, so its centre is a mean and needn't be a level. Weight in a distant band can pull a mark far out, and the centre too.", "In reality the 5f states of Am are much changed by spin–orbit coupling and by correlation, which are left out, so their figures are only a rough guide.", "The shares of the highest filled and the lowest empty state are means over any states that are degenerate with them. Those within 0.3 eV can differ, since a flatter band nearby can outweigh that state.", "The rest of the states lies in shells that aren't named, such as most elements' outer s, or in no orbital, as between the atoms. Most metals' empty p shells aren't projected on, so their neighbours' counts and shares take in part of that weight.", "The empty d shell of Ba is projected on for the shares, and not for the counts.", "The d shells of Ba and Am are wide enough to take in part of the neighbours' states, so their weight in the filled states can be too high.", "These states are calculated without spin–orbit coupling, which would split Ba 5p and In 5p.", "The remaining notes are on the crystal's structure and ground state.", "Nearly all the compounds of Am from which the hull is built are copies of like elements' compounds, so a missing competing phase is likelier than usual.", "A partly filled 5f shell has several states in r²SCAN, and a calculation can end in one that is up to 0.1 eV per atom above the lowest, with another gap and another ranking of the magnetic orders. In our tests against measurement, r²SCAN bound trivalent americium too weakly, by about 0.8 eV for each Am atom, and tetravalent by 0.4. So it can make americium divalent where it really isn't.", "r²SCAN puts the filled 5f levels of americium too high and the empty ones too low, so the real gap may be much wider than r²SCAN's, as it was by 1.5 to 2 eV in our tests of three dioxides.", "With spin–orbit coupling a gap in r²SCAN is usually too narrow, so it needn't be nearer the real one than the gap without.", "r²SCAN can choose the wrong magnetic order, or give one to a crystal that really has none."], "caution": "The crystal's structure or ground state is in some doubt; see the notes after the results.", "values": {"filled_shells": {"Ba 5p": {"electrons_per_atom": 5.9, "centre_eV": -12.03, "lower_mark_eV": -12.4, "upper_mark_eV": -11.2}, "In 5s": {"electrons_per_atom": 0.6, "centre_eV": -5.74, "lower_mark_eV": -8.0, "upper_mark_eV": -4.2}, "In 5p": {"electrons_per_atom": 0.8, "centre_eV": -3.74, "lower_mark_eV": -4.6, "upper_mark_eV": -2.4}, "Am 6d": {"electrons_per_atom": 1.5, "centre_eV": -3.55, "lower_mark_eV": -5.2, "upper_mark_eV": -2.4}, "Am 5f": {"electrons_per_atom": 5.9, "centre_eV": -1.31, "lower_mark_eV": -3.2, "upper_mark_eV": -0.4}, "O 2p": {"electrons_per_atom": 5.0, "centre_eV": -2.76, "lower_mark_eV": -4.4, "upper_mark_eV": -1.6}}, "shares_within_0.3_eV_of_the_valence_band_top_percent": {"Am 5f": 61, "O 2p": 31, "In 5p": 1, "In 5s": 1, "Ba 5d": 1, "the rest": 4}, "shares_within_0.3_eV_of_the_conduction_band_bottom_percent": {"Am 5f": 71, "O 2p": 20, "Ba 5d": 2, "In 5p": 1, "In 5s": 1, "Am 6d": 1, "the rest": 5}, "shares_of_the_highest_filled_state_percent": {"Am 5f": 56, "O 2p": 40, "Ba 5d": 1, "the rest": 3}, "shares_of_the_lowest_empty_state_percent": {"Am 5f": 74, "O 2p": 15, "Ba 5d": 3, "In 5p": 1, "Am 6d": 1, "the rest": 5}}, "structure": {"cell": {"a": 8.626, "b": 8.676, "c": 8.519}, "sites": [["Ba", "4d", 0, 0.2467, 0], ["Ba", "4e", 0.5, 0.2463, 0.497], ["In", "4c", 0.2328, 0, 0.2525], ["Am", "4c", 0.2542, 0, 0.747], ["O", "2a", 0, 0, 0.3079], ["O", "2a", 0, 0, 0.7072], ["O", "2b", 0.5, 0, 0.7993], ["O", "4c", 0.2107, 0, 0.9977], ["O", "4c", 0.306, 0, 0.4964], ["O", "8f", 0.2741, 0.2381, 0.2425]], "relaxed_in": "r²SCAN", "starting_structure": "a guess, made by putting other elements into another crystal's structure, with its cell estimated from like compounds, by learned potentials and a fit to DFT's volumes"}, "ground_state": {"method": "r²SCAN", "program": "our DFT code", "energy_above_hull_meV_per_atom": 28, "magnetic_order": "antiferromagnetic"}, "notes_on_the_results": {"notes": ["The highest energy at which Ba 5p holds most of the states is −11.56 eV, and the next band begins 5.10 eV above that.", "The remaining notes are on the crystal's structure and ground state.", "The crystal's relaxation began in space group Pm with 19 atoms in the primitive cell, and ended within 0.03 Å of the higher symmetry of space group Amm2.", "The ground state's moments on americium are the spins alone, without the orbital moments that spin–orbit coupling brings. The real moments on americium, and their order, may be quite different, or they may vanish."]}, "run_times": {"this_property": ["Our DFT code, r²SCAN single point with density of states, 2 runs (19 atoms, 100 k-points, 567-point k-mesh for the density of states, spin-polarised): 6.6 to 8.2 min each on 16 vCPUs (Intel Xeon).", "Of these, the runs added for the analysis of the shells (methods run: r²SCAN) used 1.8 vCPU-hours.", "Of these, the runs added for the analysis of the band edges (methods run: r²SCAN) used 2.2 vCPU-hours.", "A calculation may also rest on runs that weren't added for it."]}}